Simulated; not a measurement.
{"formula": "La2CoIr3Si4", "space_group": "P-4m2", "property": "Mössbauer parameters", "of": {"nucleus": "193Ir"}, "method": {"name": "r²SCAN", "program": "dft", "known_error": "These runs use the DFT code's usual PAW data, as the ground state did."}, "notes": ["The hyperfine field rests on the calculated magnetic order, leaves out its orbital and dipolar parts, which can be as large, and isn't given as a value. It has hardly been tested at this nucleus, and may be several times off.", "Spin–orbit coupling is left out, which can move the gradients at and beside Ir. In our tests it moved some heavy elements' by next to nothing, and Bi's in Bi₂Se₃ by over half.", "The gradients are those of the magnetic state, whose order, uneven filling of the orbitals or slight distortion can give a site a gradient or an asymmetry that the structure's symmetry forbids.", "The remaining notes are on the crystal's structure and ground state.", "r²SCAN can give a metal moments that are too large, or that the real one lacks, and can choose the wrong order."], "caution": "Some of these results are doubtful; see the notes after them.", "structure": {"cell": {"a": 4.127, "c": 10.213}, "sites": [["La", "2g", 0, 0.5, 0.2441], ["Co", "1a", 0, 0, 0], ["Ir", "1b", 0.5, 0.5, 0], ["Ir", "1c", 0.5, 0.5, 0.5], ["Ir", "1d", 0, 0, 0.5], ["Si", "2g", 0, 0.5, 0.622], ["Si", "2g", 0, 0.5, 0.8867]], "relaxed_in": "r²SCAN", "starting_structure": "a guess, made by putting other elements into another crystal's structure, and relaxing or resizing it with learned potentials"}, "values": {"sites": {"Ir1": {"isomer_shift_mm_per_s": 0.62, "quadrupole_splitting_mm_per_s": -0.51, "Vzz_1e21_V_per_m2": -3.29, "asymmetry": 0.05, "Vzz_axis": "along c", "contact_hyperfine_field_T": null}, "Ir2": {"isomer_shift_mm_per_s": -0.07, "quadrupole_splitting_mm_per_s": -0.63, "Vzz_1e21_V_per_m2": -4.1, "asymmetry": 0, "Vzz_axis": "along c", "contact_hyperfine_field_T": null}, "Ir3": {"isomer_shift_mm_per_s": -0.08, "quadrupole_splitting_mm_per_s": -0.83, "Vzz_1e21_V_per_m2": -5.39, "asymmetry": 0, "Vzz_axis": "along c", "contact_hyperfine_field_T": null}}, "mean_isomer_shift_mm_per_s": 0.16}, "ground_state": {"method": "r²SCAN", "program": "dft", "energy_above_hull_meV_per_atom": 0, "magnetic_order": "antiferromagnetic"}, "notes_on_the_results": {"notes": ["The parameters are for atoms at rest. Velocities are for the γ ray of 73 keV. The splitting has the sign of eQVzz, for the ground level's tabulated quadrupole moment Q of +751 mb (Stone, IAEA, INDC(NDS)-0833, 2021). A site's number counts its element's sites in the structure's order.", "At Ir1, a coarser mesh of k-points changes the quadrupole splitting by 0.03 mm/s.", "At Ir1 the calculation gives a contact hyperfine field of zero.", "At Ir2, a coarser mesh of k-points changes the quadrupole splitting by 0.06 mm/s.", "At Ir2 the calculation gives a contact hyperfine field of zero.", "At Ir3 the calculation gives a contact hyperfine field of size 0.0 to 5.2 T.", "By Löwdin's projections in the DFT code, Ir1's d orbitals hold 8.10 electrons, and dxy + dx²−y² − (dxz + dyz)/2 − dz² is −0.11, with z along the axis of Vzz; Ir2's d orbitals hold 8.06 electrons, and dxy + dx²−y² − (dxz + dyz)/2 − dz² is −0.16, with z along the axis of Vzz; Ir3's d orbitals hold 8.06 electrons, and dxy + dx²−y² − (dxz + dyz)/2 − dz² is −0.16, with z along the axis of Vzz. These counts move charge from anions to cations, so they compare only between sites with like neighbours, and to about 0.03 electron. A positive imbalance makes Vzz more positive, but uneven p orbitals, which aren't counted, often outweigh it.", "The isomer shift is against Ir metal, from the density at the nucleus by a straight line that is fitted to the measured shifts of 7 sites. So few sites make the known error itself unsure, and five of them are complex ions, which we calculated in salts of our own choice."]}, "run_times": {"this_property": ["r²SCAN single point with electric field gradients (40 atoms, 243 k-points, spin-polarised): 3.8 min on 16 vCPUs (Intel Xeon).", "r²SCAN single point with electric field gradients on a coarser k-mesh as a check (40 atoms, 81 k-points, spin-polarised): 2.6 min on 16 vCPUs (Intel Xeon).", "r²SCAN single point (40 atoms, 144 k-points, spin-polarised): 5.6 min on 16 vCPUs (AMD EPYC).", "Together these used 3.2 vCPU-hours."]}}